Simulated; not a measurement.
{"formula": "BaMnFeF7", "space_group": "P2_1/c", "property": "orbital make-up of the electronic states", "method": {"name": "r²SCAN+U (U = 1.7 eV on Mn and 2.5 eV on Fe), with Löwdin's projections of the states", "program": "our DFT code", "known_error": "In our tests on eleven compounds of Cr to Ni, VASP's U, which acts on other orbitals than our DFT code's, gave the d states 1 to 9 points more of the valence edge, in one made the lowest empty state another band's, and moved the d states' centre up by up to 0.4 eV and the anion's p down by up to 0.6 in the five where those were compared, while another choice of orbitals often changes a share by 10 to 60% of itself."}, "notes": ["Our DFT code projects the states on free atoms' orbitals, made orthogonal by Löwdin's method, and our own script averages over energy, so counts and shares are approximate.", "A shell's centre is the mean energy of the middle 80% of its filled states, over all its element's atoms, and its marks are the means around their 10% and 90% points. Its count includes its share of the bonds, so a formally empty shell has one too.", "What a shell has below the lowest energy that is counted, as in the 2s bands of N, O and F, is left out, so its count can be short.", "Energies are from the valence-band top, and states are counted down to −12 eV, or −17 for Ba 5p. A shell may have gaps between its marks, so its centre is a mean and needn't be a level. Weight in a distant band can pull a mark far out, and the centre too.", "The U lowers the filled states of the shell that it acts on and raises the empty ones, so these figures depend on its size.", "The shares of the highest filled and the lowest empty state are means over any states that are degenerate with them. Those within 0.3 eV can differ, since a flatter band nearby can outweigh that state.", "The rest of the states lies in shells that aren't named, such as most elements' outer s, or in no orbital, as between the atoms. Most metals' empty p shells aren't projected on, so their neighbours' counts and shares take in part of that weight.", "The empty d shell of Ba is projected on for the shares, and not for the counts.", "The d shell of Ba is wide enough to take in part of the neighbours' states, so its weight in the filled states can be too high.", "These states are calculated without spin–orbit coupling, which would split Ba 5p.", "The remaining notes are on the crystal's structure and ground state.", "In our tests on five chlorides and bromides, the gap in r²SCAN with a U was up to 1.5 eV too narrow. We have tested no fluoride, whose gap may be several eV too narrow.", "r²SCAN+U can choose the wrong magnetic order, or give one to a crystal that really has none."], "values": {"filled_shells": {"Ba 5p": {"electrons_per_atom": 6.0, "centre_eV": -11.25, "lower_mark_eV": -11.4, "upper_mark_eV": -10.4}, "Mn 3d": {"electrons_per_atom": 5.1, "centre_eV": -1.77, "lower_mark_eV": -5.2, "upper_mark_eV": -0.2}, "Fe 3d": {"electrons_per_atom": 5.5, "centre_eV": -7.0, "lower_mark_eV": -8.2, "upper_mark_eV": -3.1}, "F 2p": {"electrons_per_atom": 5.7, "centre_eV": -4.32, "lower_mark_eV": -6.1, "upper_mark_eV": -3.0}}, "shares_within_0.3_eV_of_the_valence_band_top_percent": {"Mn 3d": 68, "F 2p": 27, "Fe 3d": 2, "the rest": 2}, "shares_within_0.3_eV_of_the_conduction_band_bottom_percent": {"Fe 3d": 91, "F 2p": 7, "Mn 3d": 1, "the rest": 1}, "shares_of_the_highest_filled_state_percent": {"Mn 3d": 66, "F 2p": 31, "Fe 3d": 2, "the rest": 1}, "shares_of_the_lowest_empty_state_percent": {"Fe 3d": 92, "F 2p": 6, "the rest": 1}}, "structure": {"cell": {"a": 5.513, "b": 10.99, "c": 9.16, "beta": 94.55}, "sites": [["Ba", "4e", 0.2277, 0.1678, 0.0411], ["Mn", "4e", 0.188, 0.5642, 0.1197], ["Fe", "4e", 0.3058, 0.6214, 0.7349], ["F", "4e", 0.013, 0.5185, 0.7176], ["F", "4e", 0.0988, 0.735, 0.2129], ["F", "4e", 0.1423, 0.1, 0.5076], ["F", "4e", 0.2871, 0.5961, 0.5235], ["F", "4e", 0.3433, 0.6471, 0.9429], ["F", "4e", 0.4056, 0.2151, 0.7841], ["F", "4e", 0.4922, 0.0296, 0.2531]], "relaxed_in": "r²SCAN+U (U = 1.7 eV on Mn and 2.5 eV on Fe)", "starting_structure": "a measured one from the Crystallography Open Database"}, "ground_state": {"method": "r²SCAN+U", "program": "our DFT code", "energy_above_hull_meV_per_atom": 0, "magnetic_order": "ferrimagnetic"}, "notes_on_the_results": {"notes": ["The highest energy at which Ba 5p holds most of the states is −11.13 eV, and the next band begins 2.75 eV above that."]}, "run_times": {"this_property": ["Our DFT code, r²SCAN+U single point with density of states, 2 runs (40 atoms, 45 k-points, 300-point k-mesh for the density of states, spin-polarised): 5.0 to 11 min each on 16 vCPUs (AMD EPYC).", "Of these, the runs added for the analysis of the shells (methods run: r²SCAN+U) used 80 vCPU-minutes.", "Of these, the runs added for the analysis of the band edges (methods run: r²SCAN+U) used 2.8 vCPU-hours.", "A calculation may also rest on runs that weren't added for it."]}}